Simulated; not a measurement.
{"formula": "BiMgVO5", "space_group": "P2_1/c", "property": "point defect", "of": {"defect": "Li on Mg's site"}, "method": {"name": "HSE06 supercell at one k-point, with the atoms held where r²SCAN left them after a search in PBEsol, and corrected for its size", "program": "VASP 6.6.1, with our DFT code for the band gap and the permittivities, and pydefect 0.10.1 for the correction", "known_error": "Only two deep acceptors' levels were checked, which were 0.06 and 0.13 eV deeper than measured; it binds localised holes less deeply than our study in r²SCAN, by up to 2 eV in the widest gaps."}, "notes": ["Charges from +3 to −1 were calculated, in a supercell of 96 atoms whose images lie 10.4 Å apart. There, at one mean-value k-point, away from Γ, VASP relaxed 15 defect structures with PBEsol, and then, with r²SCAN, the best at each charge that the defect held. A relaxation stops, often at its first step in the second functional, once it is predicted to gain under 4 meV more in the first or 8 meV in the second, and that gain is counted. One that runs out of steps may have up to 50 meV left. The size correction (after Kumagai and Oba) uses a static permittivity of 9 to 22 by axis.", "This Li has no valence electron left to give once the defect's charge is −1, so at +1 the further holes are on the host's atoms. Only the nearest neighbours are listed, so longer bonds may be left out.", "In such a compound of Bi and V, HSE06's gap may be too wide as well as too narrow, and the levels' depths err with it.", "The remaining notes are on the crystal's structure and ground state.", "With spin–orbit coupling a gap in r²SCAN is usually too narrow, so it needn't be nearer the real one than the gap without."], "caution": "Some of these results are doubtful; see the notes after them.", "values": {"host_band_gap_eV": 4.4, "stable_charges": null, "transition_levels": [{"charges": "+1/-1", "above_valence_band_eV": null, "below_conduction_band_eV": null}]}, "structure": {"cell": {"a": 5.31, "b": 11.605, "c": 7.847, "beta": 113.03}, "sites": [["Bi", "4e", 0.0656, 0.0947, 0.1796], ["Mg", "4e", 0.4491, 0.079, 0.8236], ["V", "4e", 0.1897, 0.6492, 0.9732], ["O", "4e", 0.1493, 0.1729, 0.6311], ["O", "4e", 0.2373, 0.0261, 0.9837], ["O", "4e", 0.2569, 0.5731, 0.1741], ["O", "4e", 0.2958, 0.5699, 0.8261], ["O", "4e", 0.3261, 0.7145, 0.5155]], "relaxed_in": "r²SCAN", "starting_structure": "a calculated one from the Materials Project"}, "ground_state": {"method": "r²SCAN", "program": "our DFT code", "energy_above_hull_meV_per_atom": 0, "magnetic_order": "none"}, "notes_on_the_results": {"notes": ["VASP then ran HSE06 on three of the defect's structures and on the perfect cell, with the atoms held. Those are the states that were stable in r²SCAN or might become so, and the hybrid hasn't tested any other charge. The valence-band top is the perfect cell's highest level, moved by r²SCAN's step from its k-point to the true top, and the gap of 4.4 eV is HSE06's by our DFT code. These values leave out spin–orbit coupling, which narrows the ground state's gap by 0.11 eV.", "As the Fermi level rises through the gap, the defect's charge seems to go from +1 to −1. (+1/−1) isn't settled: at a charge of 0, the study in r²SCAN, with self-interaction taken out, traps its hole, and the hybrid binds it less than that study does, and by under 0.6 eV if at all, on a structure from that study. Whatever that state's energy, the charges +1 and −1 cross 0.59 eV above the valence-band top and 3.81 eV below the conduction-band bottom, so the acceptor level is at least that deep. The charge of +1 may not be stable at all, since the state at a charge of 0 may lie lower.", "Counting from the valence-band top, the study from r²SCAN's energies, in the same gap, has (+1/0) unsettled at 0.05 eV; (0/−1) at 0.90 eV. That study's energy at a charge of 0 isn't plain r²SCAN's, whose self-interaction tends to spread a carrier. The trapped hole's energy is taken from its orbital, as calculated in the same structure without that carrier.", "At a charge of −1, it has 6 O at 2.01 to 2.25 Å, where Mg had 6 O at 2.03 to 2.14 Å. At a charge of +1, it has 6 O at 1.93 to 2.32 Å, where Mg had 6 O at 2.03 to 2.14 Å, and lies 0.3 Å off the site, and one O atom has moved 1.0 Å off its site, and two O have formed a bond of 1.46 Å.", "At a charge of +1, HSE06 leaves a force of 0.9 eV/Å, net of any in the perfect cell, on an atom, so that state might gain up to some tenths of an eV by relaxing. With self-interaction taken out, the study in r²SCAN traps a hole 0.90 eV from the valence-band top, at a charge of 0. Methods can differ by half an eV or more on such a carrier, even on one structure.", "These further numbers aren't settled. A state at a charge of 0 isn't counted, since a carrier is bound less than in r²SCAN with its self-interaction taken out. If it is counted, then by HSE06's own states, at +1, 0 and −1, the metastable (0/−1) lies 0.42 eV above the valence-band top.", "The remaining notes are on the crystal's structure and ground state.", "Learned potentials relaxed some other structures of this formula and put them higher, and DFT didn't calculate them, so one may still be lower.", "The ground state's band edges weren't searched for again with spin–orbit coupling, so its gap with that may be too wide.", "Without spin–orbit coupling, a wide gap in r²SCAN of an oxide of Bi is typically within about 10% of the measured edge of absorption."]}, "run_times": {"this_property": ["Our DFT code, r²SCAN single point (32 atoms, 24 k-points): 20 s on 4 vCPUs (AMD EPYC).", "Our DFT code, HSE06 single point with band energies (32 atoms, 12 k-points, bands at 5 k-points): 3.6 min on 16 vCPUs (AMD EPYC).", "Our DFT code, r²SCAN single point with band energies (32 atoms, 48 k-points, bands at 4 k-points): 12 s on 16 vCPUs (AMD EPYC).", "Our DFT code, r²SCAN DFPT Γ-point phonons, permittivity and Born charges with their ground state (32 atoms, 24 k-points, further k-points of its own for the field's response): 99 s on 16 vCPUs (AMD EPYC).", "pydefect, finite-size charge corrections, 25 runs: 2 to 4 s each on 4 vCPUs (Intel Xeon), summing to 57 s.", "Its runs, timed or not, include those on the perfect crystal, and the semilocal search for the defect's structures."]}}